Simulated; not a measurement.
{"formula": "Y2SiO5", "space_group": "P2_1/c", "property": "point defect", "of": {"defect": "Si vacancy"}, "method": {"name": "r²SCAN supercell at one k-point, searched from several starting structures in PBEsol, corrected for its size, and set against HSE06's band edges", "program": "VASP 6.6.1, with our DFT code for the band edges and the permittivity, and pydefect 0.10.1 for the correction", "known_error": "This sort of defect wasn't checked systematically, but donors' levels deeper than 0.1 eV were 0.4 eV from measured ones on average, and anion vacancies' 0.6 eV; formation energies were 0.5 eV off for Schottky and Frenkel pairs, nearly all in halides, and a like calculation of neutral oxygen vacancies was 0.8 eV off."}, "notes": ["Charges from +4 to −4 were calculated, in a supercell of 64 atoms whose images lie 9.6 Å apart. There, at one mean-value k-point, away from Γ, VASP relaxed 75 defect structures with PBEsol, and then, with r²SCAN, the best at each charge that the defect held. A relaxation stops, often at its first step in the second functional, once it is predicted to gain under 4 meV more in the first or 8 meV in the second, and that gain is counted. One that runs out of steps may have up to 50 meV left. The size correction (after Kumagai and Oba) uses a static permittivity of 12.0 to 13.8 by axis.", "Only the nearest neighbours are listed, so longer bonds may be left out.", "The remaining notes are on the crystal's structure and ground state.", "The gap in r²SCAN is typically 20 to 30% too narrow, by our tests."], "caution": "Some of these results are doubtful; see the notes after them.", "structure": {"cell": {"a": 9.051, "b": 6.872, "c": 6.689, "beta": 106.13}, "sites": [["Y", "4e", 0.0268, 0.1253, 0.2325], ["Y", "4e", 0.3763, 0.1394, 0.0621], ["Si", "4e", 0.2995, 0.5884, 0.0277], ["O", "4e", 0.1153, 0.6352, 0.9922], ["O", "4e", 0.1139, 0.119, 0.94], ["O", "4e", 0.292, 0.0713, 0.3404], ["O", "4e", 0.3747, 0.0487, 0.728], ["O", "4e", 0.3961, 0.7188, 0.5216]], "relaxed_in": "r²SCAN", "starting_structure": "a calculated one from the Open Quantum Materials Database"}, "values": {"stable_charges": null, "transition_levels": null, "formation_energy_with_fermi_level_at_valence_band_top_eV": null, "formation_energy_with_fermi_level_in_mid_gap_eV": null}, "ground_state": {"method": "r²SCAN", "program": "our DFT code", "energy_above_hull_meV_per_atom": 12, "magnetic_order": "none"}, "notes_on_the_results": {"notes": ["The band edges are HSE06's, by our DFT code, 6.5 eV apart. Aligned by the mean electrostatic potential, HSE06's valence-band top lies 0.80 eV below r²SCAN's, and its conduction-band bottom 0.31 eV above r²SCAN's, whose gap is 5.41 eV with the supercell's settings. Unless it is said below, a deep level stays put while those edges move, so its depth changes by that edge's shift.", "The defect's levels aren't settled, since at a charge of −4 the whole cell rearranged. Started from the same rearrangement, the perfect supercell gains nothing that matters in PBEsol, so the rearrangement is the defect's own, and reaches too far for this cell.", "The study goes on without counting those runs of the defect, so none of the numbers below is settled. That leaves no calculated state at a charge of −4, though one there may be stable. It may lie far lower, so any formation energy below may be far too high, and any charge beyond those that were calculated is a guess. As the Fermi level rises through the gap, the defect's charge goes from +3 to +2, then +1, then 0, then −1, then −2, then −3. (+3/+2) lies 0.68 eV above the valence-band top and 5.84 eV below the conduction-band bottom. (+2/+1) lies 1.70 eV above the valence-band top and 4.82 eV below the conduction-band bottom. (+1/0) lies 1.79 eV above the valence-band top and 4.72 eV below the conduction-band bottom. (0/−1) lies 2.64 eV above the valence-band top and 3.88 eV below the conduction-band bottom. (−1/−2) lies 3.09 eV above the valence-band top and 3.43 eV below the conduction-band bottom. (−2/−3) lies 3.43 eV above the valence-band top and 3.09 eV below the conduction-band bottom.", "At a charge of −3, with one unpaired electron and 75% of the atoms' spin on one O, its 4 nearest O (at first 1.59 to 1.65 Å away) move about 0.3 Å outwards. At a charge of −2, one O atom nearby moves 1.1 Å, and then has 1 O at 1.47 Å, while one other O atom moves 0.6 Å towards the site. At a charge of −1, with one unpaired electron and 93% of the atoms' spin on two O, one O atom nearby moves 1.6 Å, and then has 1 O at 1.34 Å. At a charge of 0, one O atom nearby moves 1.5 Å, into the empty site, and then has 2 O at 1.45 Å. At a charge of +1, with one unpaired electron and 84% of the atoms' spin on three O, one O atom nearby moves 1.6 Å, into the empty site, and then has 2 O at 1.38 to 1.42 Å.", "Formation energy, not settled: 3.52 eV with the Fermi level in mid-gap (0.14 eV at the valence-band top and −6.08 eV at the conduction-band bottom), under the conditions of growth that favour the defect most, with a chemical potential, counted from the element at 0 K, of −7.60 eV for Si, in equilibrium with O₂ gas at 1000 K and 1 bar and solid Y₂O₃ from the Materials Project. Under the conditions that favour it least, it costs 7.60 eV more. Where the energy is below zero, the defect would form until it had moved the Fermi level.", "At a charge of −1 the defect can capture an electron from the conduction-band bottom, which frees 3.43 eV. Its luminescence isn't settled, since its levels aren't, so these numbers are only for information. The atoms then move, by 5.5 amu^½ Å in mass-weighted distance, and give 1.71 eV to phonons, so the emission peaks at 1.71 eV. Of that relaxation, 0.51 eV is the correction for the cell's size, mostly for the ions' polarisation beyond it. The motion and its forces are only those within the cell. By the forces that set off that motion, the phonons' mean energy is 84 meV, and so the Huang–Rhys factor is 20. That makes the band 0.90 eV wide at half its height in the cold, and 0.93 eV at 300 K. The two states' parabolas cross 0.43 eV up, which is the classical barrier to capture without light. Any error in HSE06's gap passes into these energies.", "At a charge of −2 and −4 at least one starting structure didn't settle, or rearranged the whole cell, and is left out. At a charge of −2 or above, the vacancy's holes can bond the anions around it in many ways. So further starting structures brought those anions together, or moved one towards the empty site. The most promising new structures, if any, were also relaxed in r²SCAN, and count where it finds them clearly lower. A still lower one isn't ruled out.", "These further numbers aren't settled. A state at a charge of −4 isn't counted, since the whole cell rearranged. If it is counted, then by r²SCAN's own states, at +4, +3, +2, +1, 0, −1, −2, −3 and −4, (−1/−4) lies 2.97 eV above the valence-band top. The formation energy in mid-gap is then 2.83 eV, under the conditions of growth that favour the defect most.", "The remaining notes are on the crystal's structure and ground state.", "The crystal lies 12 meV per atom above another structure of this formula, a measured one (COD 1542007) in space group C2/c."]}, "run_times": {"this_property": ["Our DFT code, r²SCAN single point (32 atoms, 24 k-points): 12 s on 4 vCPUs (AMD EPYC).", "Our DFT code, HSE06 single point with band energies (32 atoms, 18 k-points, bands at 2 k-points): 91 s on 16 vCPUs (AMD EPYC).", "Our DFT code, r²SCAN single point with band energies (32 atoms, 54 k-points, bands at 4 k-points): 13 s on 16 vCPUs (AMD EPYC).", "Our DFT code, r²SCAN DFPT Γ-point phonons, permittivity and Born charges with their ground state (32 atoms, 24 k-points, further k-points of its own for the field's response): 72 s on 16 vCPUs (AMD EPYC).", "pydefect, finite-size charge corrections, 72 runs: 2 to 4 s each on 4 vCPUs, summing to 3.0 min.", "Its runs, timed or not, include those on the perfect crystal, and any on an element, but not those behind its hull of competing phases."]}}